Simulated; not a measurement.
{"formula": "InPu2Cl6", "space_group": "P-31m", "property": "magnetic ground state among collinear orders", "method": {"name": "r²SCAN+rVV10", "program": "dft", "known_error": "On compounds of Ce, Yb and the actinides in our tests, it told rightly whether a magnet has a net moment or is an antiferromagnet in 29 of 41, and gave moments to 30 of 43 that have no magnetic order."}, "notes": ["The moments are spins alone, and a site's is that within a sphere whose radius is about 0.4 of its atom's shortest bond.", "The values with spin–orbit coupling rest on a further run, with no atom moved and the spins started along c. All the others leave it out. A small change in an actinide's spin doesn't show that the coupling matters little.", "A partly filled 5f shell has several states in r²SCAN, and a calculation can end in one that is up to 0.1 eV per atom above the lowest, with another gap and another ranking of the magnetic orders.", "The moments on plutonium are the spins alone, without the orbital moment, which opposes the spin and is usually as large or larger. The real moments on plutonium, and their order, may be quite different, or they may vanish. With five 5f electrons plutonium's real moment is about 1 μB at most, and with six it is zero, so a larger spin here doesn't mean a larger real moment.", "r²SCAN puts the filled 5f levels of plutonium too high and the empty ones too low, so the real gap may be much wider than r²SCAN's, as it was by 1.5 to 2 eV in our tests of three dioxides."], "caution": "Some of these results are doubtful; see the notes after them.", "values": {"magnetic_order": "ferromagnetic", "kind_of_order_is_decided_in_this_method": false, "net_moment_μB_per_formula_unit": 11.0, "magnetisation_T": 0.44, "site_moments_μB": {"Pu": 5.08}, "with_spin_orbit": {"sizes_of_spin_moments_μB": {"Pu": 4.91}, "net_spin_moment_μB_per_formula_unit": 10.71}, "without_it_on_the_same_k_points": {"sizes_of_spin_moments_μB": {"Pu": 5.08}, "net_spin_moment_μB_per_formula_unit": 11.0}, "list_of_orders_from_another_structure_or_filling": [{"order": "spins opposed in 2/3 of the Pu–Pu pairs at 4.16 Å and none at 6.52 Å", "energy_meV_per_magnetic_atom": -58}, {"order": "spins opposed in 2/3 of the Pu–Pu pairs at 4.16 Å and all at 6.52 Å", "energy_meV_per_magnetic_atom": -58}, {"order": "spins opposed in 1/3 of the Pu–Pu pairs at 4.16 Å and all at 6.52 Å", "energy_meV_per_magnetic_atom": -30}, {"order": "spins opposed in 1/3 of the Pu–Pu pairs at 4.16 Å and none at 6.52 Å", "energy_meV_per_magnetic_atom": -30}, {"order": "parallel spins", "energy_meV_per_magnetic_atom": 0}, {"order": "spins opposed in all of the Pu–Pu pairs at 4.16 Å and none at 6.52 Å", "energy_meV_per_magnetic_atom": 72}]}, "structure": {"cell": {"a": 7.297, "c": 6.361}, "sites": [["In", "1a", 0, 0, 0], ["Pu", "2d", "1/3", "2/3", 0.5], ["Cl", "6k", 0.3684, 0, 0.2563]], "relaxed_in": "r²SCAN+rVV10", "starting_structure": "a calculated one from the Alexandria database"}, "ground_state": {"method": "r²SCAN+rVV10", "program": "dft", "energy_above_hull_meV_per_atom": 153}, "notes_on_the_results": {"notes": ["By their coarse meshes of k-points, the list's energies can be several meV off.", "The magnetic order is undecided, since an order that lay near or below parallel spins in rougher runs has no final run on this structure. The values are for the lowest that has one.", "This is the lowest state found from 17 collinear starts. The list's distances and energies, per Pu, are from rougher runs with fewer k-points, on the structure to which parallel spins first relaxed. With the two compared states relaxed and with the full k-points, the best other state lies 5.3 meV per Pu higher. The list leaves out further states, from +0.7 up.", "Parallel spins gain 82 meV per Pu on leaving the crystal's symmetry, under which the electrons share a degenerate level's orbitals equally. That comes from filling some of those orbitals rather than others, together with the distortion, and mostly from the filling if the atoms hardly move.", "Spin–orbit coupling, which the search of orders leaves out, splits an f shell's levels by itself, so the real crystal may gain nothing by distorting.", "A distortion to a lower symmetry strains the crystal by up to 2.6% and shifts atoms by up to 0.07 Å, which is averaged out in the structure that is given. Before that averaging, Pu has 6 Cl (4 at 2.78 and 2 at 2.80 Å).", "Another order, which lay 30 meV per Pu below parallel spins in the rougher runs, has no final run on this state's structure. So their lead may be smaller.", "The list is from before parallel spins gained 82 meV per Pu, so its differences hold much of that gain, and aren't couplings of the spins."]}}